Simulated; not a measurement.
{"formula": "Ca2Pb", "space_group": "Pnma", "property": "effective masses", "method": {"name": "r²SCAN without spin–orbit coupling or phonons, as the bare bands' conductivity masses, averaged over each edge's carriers at 300 K", "program": "The DFT code and BoltzTraP2 26.3.1"}, "notes": ["A carrier's mass is the harmonic mean over directions.", "The distance to the next band is the least at one k-point, among the states within 0.1 eV of the edge.", "Spin–orbit coupling on its heavy atoms can change the masses markedly.", "The remaining notes are on the crystal's structure and ground state.", "The ground state's two gaps alone don't show whether spin–orbit coupling has inverted the bands.", "Without spin–orbit coupling, the gap in r²SCAN of a compound of Pb, Bi or Po can be far wider than the real one, as it is in PbTe and Bi₂Te₃.", "With spin–orbit coupling a gap in r²SCAN is usually too narrow, unless the bands are inverted, so it needn't be nearer the real one than the gap without."], "caution": "Some of these results are doubtful; see the notes after them.", "values": {"electron_mass_mₑ": 0.31, "electron_masses_by_direction_mₑ": {"along b": 0.16, "along c": 0.55, "along a": 0.72}, "electron_density_of_states_mass_mₑ": 0.49, "effective_density_of_conduction_states_at_300_K_per_cm3": 8.5e+18, "conduction_bottom_at": "Γ", "distance_to_the_next_conduction_band_eV": 0.0, "hole_mass_mₑ": 0.25, "hole_masses_by_direction_mₑ": {"along a": 0.099, "along c": 0.96, "along b": 1.4}, "hole_density_of_states_mass_mₑ": 0.48, "effective_density_of_valence_states_at_300_K_per_cm3": 8.5e+18, "valence_top_at": "Γ", "distance_to_the_next_valence_band_eV": 0.63}, "structure": {"cell": {"a": 7.991, "b": 5.111, "c": 9.581}, "sites": [["Ca", "4c", 0.021, 0.25, 0.184], ["Ca", "4c", 0.1575, 0.25, 0.5717], ["Pb", "4c", 0.2507, 0.25, 0.8928]], "relaxed_in": "r²SCAN", "starting_structure": "a calculated one from the Materials Project"}, "ground_state": {"method": "r²SCAN", "program": "dft", "energy_above_hull_meV_per_atom": 0, "magnetic_order": "none"}, "notes_on_the_results": {"notes": ["Spin–orbit coupling may invert these bands, which would make these masses false."], "on_the_method": {"known_error": "Spin–orbit coupling takes much of this crystal's gap, so these masses can be far off, which our tests don't cover."}}, "run_times": {"this_property": ["r²SCAN single point with band energies (12 atoms, 60 k-points, bands at 36 k-points): 25 s on 4 vCPUs (AMD EPYC).", "r²SCAN single point with band energies, 5 runs (12 atoms, 60 k-points): from 15 s (bands at 172 k-points) to 22 s (bands at 320 k-points) on 16 vCPUs (AMD EPYC), summing to 90 s.", "BoltzTraP2, band interpolation and Boltzmann transport (12 atoms, 6 bands, 675 irreducible k-points): 16 s on 4 vCPUs (Intel Xeon).", "Together these used 27 vCPU-minutes."]}}